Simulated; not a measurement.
{"formula": "NaUO(PO4)", "space_group": "C2/c", "property": "effective masses", "method": {"name": "r²SCAN+U without spin–orbit coupling or phonons, as the bare bands' conductivity masses, averaged over each edge's carriers at 300 K", "program": "The DFT code and BoltzTraP2 26.3.1"}, "notes": ["A carrier's mass is the harmonic mean over directions.", "The distance to the next band is the least at one k-point, among the states within 0.1 eV of the edge.", "The moments are held in their order, which a real crystal may have lost at 300 K. Another order, even of nearly the same energy, can halve or double a heavy mass.", "Values are capped at 50 mₑ. A heavier mass is only rough, and the interpolation's noise can make it far too light.", "These masses can depend strongly on the U, and with the same U two codes differed by a quarter in one of our tests. Real carriers in such a crystal may hop as small polarons, which are left out.", "In reality an actinide's 5f bands are much changed by spin–orbit coupling and by correlation, which are left out, so the figures for any edge that is made of them are only a rough guide.", "Coordinates of k are in the reciprocal axes of the conventional cell.", "The remaining notes are on the crystal's structure and ground state.", "The ground state's moments on uranium are the spins alone, without the orbital moments that spin–orbit coupling brings. The real moments on uranium, and their order, may be quite different, or they may vanish.", "In our tests on UO₂, CeO₂ and CeF₃, the gap in r²SCAN+U was about 1 to 3 eV too narrow (against the measured gaps in Chen and Kaltsoyannis, J. Phys. Chem. C 126, 11426, 2022; Lukens et al., Chemical Science, 2023; and Itoh et al., Journal of Luminescence, 2009).", "With spin–orbit coupling a gap in r²SCAN+U is usually too narrow, so it needn't be nearer the real one than the gap without.", "r²SCAN+U can choose the wrong magnetic order, or give one to a crystal that really has none."], "caution": "Some of these results are doubtful; see the notes after them.", "values": {"electron_mass_mₑ": 7.9, "electron_masses_by_direction_mₑ": {"along c": 3.0, "along b": 31, "normal to the bc plane": "over 50"}, "electron_density_of_states_mass_mₑ": 11, "effective_density_of_conduction_states_at_300_K_per_cm3": 9.3e+20, "conduction_bottom_at": "Γ", "distance_to_the_next_conduction_band_of_its_spin_eV": 0.03, "hole_mass_mₑ": "over 50", "hole_masses_by_direction_mₑ": {"along b": 33, "along a": "over 50", "normal to the ab plane": "over 50"}, "hole_density_of_states_mass_mₑ": 26, "effective_density_of_valence_states_at_300_K_per_cm3": 3.3e+21, "valence_top_at": "zone-boundary point k = (0.5, 0.5, 0)", "distance_to_the_next_valence_band_of_its_spin_eV": 0.09}, "structure": {"cell": {"a": 7.195, "b": 9.074, "c": 7.839, "beta": 112.95}, "sites": [["Na", "4e", 0, 0.3384, 0.25], ["U", "4a", 0, 0, 0], ["P", "4e", 0, 0.6703, 0.25], ["O", "4e", 0, 0.0889, 0.25], ["O", "8f", 0.0939, 0.2312, 0.6435], ["O", "8f", 0.1608, 0.4317, 0.8876]], "relaxed_in": "r²SCAN+U (U = 1 eV on uranium)", "starting_structure": "a calculated one from the Alexandria database"}, "ground_state": {"method": "r²SCAN+U", "program": "dft", "energy_above_hull_meV_per_atom": 31, "magnetic_order": "antiferromagnetic"}, "notes_on_the_results": {"notes": ["Electrons, whose edge lies at Γ: 3.05 mₑ along c, 31.1 along b and 55 normal to the bc plane, with a harmonic mean of 7.93. Their density-of-states mass, with all bands and valleys, is 11.1 mₑ. At the edge's own wavevector, the next band of its spin lies 0.10 eV higher. Among the states within 0.1 eV of the edge, that vertical distance falls to about 0.03 eV.", "The valence band comes within 0.02 eV of its top at Γ too.", "Holes, whose edge lies at the zone-boundary point k = (0.5, 0.5, 0): 33.1 mₑ along b, 53 along a and 4300 normal to the ab plane, with a harmonic mean of 61. Their band comes within 0.02 eV of that edge at Γ, where the gap counts as direct. Their density-of-states mass, with all bands and valleys, is 25.8 mₑ. At the edge's own wavevector, the next band of its spin lies 0.20 eV lower. Among the states within 0.1 eV of the edge, that vertical distance falls to about 0.09 eV."], "on_the_method": {"known_error": "We have no test on magnets or on bands as narrow as its electrons' and holes', whose masses depend strongly on the functional and the U, and whose real carriers often hop as small polarons."}}, "run_times": {"this_property": ["r²SCAN+U single point with band energies, 4 runs (16 atoms, 160 k-points, spin-polarised): from 48 s (bands at 123 k-points) to 58 s (bands at 303 k-points) on 16 vCPUs (AMD EPYC), summing to 3.5 min.", "BoltzTraP2, band interpolation and Boltzmann transport (16 atoms, 10 bands, 386 irreducible k-points): 5 s on 4 vCPUs (AMD EPYC).", "Together these used 56 vCPU-minutes."]}}